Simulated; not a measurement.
{"formula": "Ba4PdPtBr2", "space_group": "P2/m", "property": "relaxed structure and formation energy", "method": {"name": "r²SCAN+rVV10", "program": "our DFT code"}, "notes": ["A learned potential took the relaxation's first steps, and DFT finished it. No distortion of lower symmetry was looked for, except any that an order of spins or orbitals brings, so the crystal may be unstable against one.", "The values with spin–orbit coupling rest on a further run, with no atom moved. All the others leave it out. In our tests on six compounds, our DFT code and VASP differed by 0.01 eV per atom on average in the coupling's effect on the formation energy.", "The hull is built from a list of measured and predicted phases of these elements, in the same method. Most of those were relaxed by a learned potential and then loosely by DFT, which in a few left the potential's cell as it was.", "In our tests the cohesive energies of 22 transition metals missed by 0.4 eV per atom on average, and a compound carries its elements' errors in proportion.", "The states at the Fermi level are averaged over about 0.1 eV.", "A label such as Ba1 counts that element's sites, in the structure's order.", "The formation energy is relative to bcc Ba, fcc Pd (ferromagnetic in r²SCAN+rVV10, unlike the real metal; the moments lower that metal by about 10 meV per Pd atom), fcc Pt and solid Br₂.", "Our list of phases has no other structure of this formula, so none was compared."], "values": {"formation_energy_eV_per_atom": -1.355, "energy_above_hull_meV_per_atom": 0, "cohesive_energy_eV_per_atom": 4.16, "band_gap_eV": 0.0, "states_at_fermi_level_per_eV_per_atom": 0.63, "unenhanced_sommerfeld_coefficient_mJ_per_K2_per_mol_of_atoms": 1.49, "density_g_per_cm3": 5.88, "volume_Å3_per_atom": 35.65, "magnetic_order": "none", "formation_energy_with_spin_orbit_eV_per_atom": -1.334, "band_gap_with_spin_orbit_eV": 0.0, "states_at_fermi_level_with_spin_orbit_per_eV_per_atom": 0.65, "dimensions_of_bonding": 3, "is_polar": false, "nearest_neighbours_Å": {"Ba–Pt": 3.12, "Ba–Pd": 3.15, "Ba–Br": 3.47}, "neighbours": {"Ba1": "2 Pt at 3.12 Å, 1 Pd at 3.15 Å and 3 Br (1 at 3.47 and 2 at 3.49 Å)", "Ba2": "1 Pt at 3.12 Å, 2 Pd at 3.15 Å and 3 Br (2 at 3.47 and 1 at 3.50 Å)", "Pd": "6 Ba at 3.15 Å [octahedron]", "Pt": "6 Ba at 3.12 Å [octahedron]", "Br1": "6 Ba (4 at 3.49 and 2 at 3.50 Å) [BrBa₆ octahedron, angles 80 to 100°]", "Br2": "6 Ba at 3.47 Å [BrBa₆ octahedron, angles 80 to 100°]"}, "lowest_mixture_of_other_formulas": [{"formula": "Ba2PtBr", "space_group": "R-3m", "share_of_atoms": 0.5, "formation_energy_eV_per_atom": -1.45, "structure_is_from": "Alexandria"}, {"formula": "Ba3Pd2", "space_group": "R-3", "share_of_atoms": 0.312, "formation_energy_eV_per_atom": -0.483, "structure_is_by_analogy": true}, {"formula": "BaBr2", "space_group": "Pnma", "share_of_atoms": 0.188, "formation_energy_eV_per_atom": -2.556, "structure_is_from": "the Materials Project"}], "energy_above_that_mixture_meV_per_atom": 0}, "structure": {"cell": {"a": 7.766, "b": 4.485, "c": 8.589, "beta": 107.54}, "sites": [["Ba", "2m", 0.2643, 0, 0.7849], ["Ba", "2n", 0.2416, 0.5, 0.2159], ["Pd", "1a", 0, 0, 0], ["Pt", "1e", 0.5, 0.5, 0], ["Br", "1f", 0, 0.5, 0.5], ["Br", "1g", 0.5, 0, 0.5]], "relaxed_in": "r²SCAN+rVV10", "before_relaxation": {"source": "a calculated one from the Alexandria database", "space_group": "P2/m", "cell": {"a": 7.946, "b": 4.581, "c": 8.75, "beta": 107.5}, "sites": [["Ba", "2m", 0.2651, 0, 0.7866], ["Ba", "2n", 0.2413, 0.5, 0.2144], ["Pd", "1a", 0, 0, 0], ["Pt", "1e", 0.5, 0.5, 0], ["Br", "1f", 0, 0.5, 0.5], ["Br", "1g", 0.5, 0, 0.5]]}}, "notes_on_the_results": {"notes": ["Through its 3 Br, each Ba shares edges with 3 Ba, and corners with 9 Ba (Ba–Br–Ba 80 to 180°). That count leaves out Pd and Pt.", "No lower state came from starting with parallel or opposed spins."], "on_the_method": {"known_error": "On compounds with a large volume per atom in our tests, it missed measured formation enthalpies by 0.06 eV per atom and volumes by 1.7% on average. Its competing phases and elements may have used any of our builds. Put on one zero, their energies agreed within 0.13 meV per atom in nine of ten, but about one magnetic run in fifty ended in another state."}}, "run_times": {"relaxation_and_ground_state": ["The learned potential PET-MAD, first guess at the structure, which DFT may not use (8 atoms): 12 s on 4 vCPUs (AMD EPYC).", "Our DFT code, r²SCAN+rVV10 single point, 3 runs (8 atoms): from 21 s (120 k-points, light settings) to 28 s (32 k-points, spin-polarised) on 4 vCPUs (Intel Xeon), summing to 70 s.", "Our DFT code, r²SCAN+rVV10 single point, 7 runs (spin-polarised, light settings): from 8 s (8 atoms, 120 k-points) to 35 s (16 atoms, 60 k-points) on 16 vCPUs (Intel Xeon), summing to 2.5 min.", "Our DFT code, r²SCAN+rVV10 relaxation, 2 runs (8 atoms): 21 s (140 k-points, 6 steps) and 28 s (320 k-points, 4 steps) on 16 vCPUs (Intel Xeon).", "Our DFT code, r²SCAN+rVV10 single point with band energies (8 atoms, 168 k-points, bands at 251 k-points): 17 s on 16 vCPUs (Intel Xeon).", "Our DFT code, r²SCAN+rVV10 single point with density of states (8 atoms, 72 k-points, 576-point k-mesh for the density of states): 13 s on 16 vCPUs (Intel Xeon).", "Our DFT code, r²SCAN+rVV10+SOC single point with density of states (8 atoms, 72 k-points, 576-point k-mesh for the density of states): 58 s on 16 vCPUs (Intel Xeon).", "Together these used 81 vCPU-minutes."]}}